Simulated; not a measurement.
{"formula": "HfSiO4", "space_group": "I4_1/amd", "property": "a dopant's or impurity's charge states, levels and formation energy", "of": {"defect": "interstitial Ar"}, "series": ["Guests between the atoms in HfSiO4 (I4_1/amd)", "Ar between the atoms in different crystals"], "results": {"r²SCAN": {"method": {"name": "r²SCAN supercell at one k-point, searched from several starting structures in PBEsol, corrected for its size, and set against HSE06's band edges, with the energies of the states that are stable or nearly so from a larger supercell of 252 atoms", "program": "VASP 6.6.1 for the supercells and the alignment of the band edges, and our DFT code for the host's permittivities, gap in HSE06 and competing phases, with our own scripts for the search, the relaxations and the size correction", "known_error": "As it's run here, against 10 measured levels of interstitials (all in Si or Ge), this method was 0.08 eV off on average, or 7% of the gap (18% at worst), where guessing mid-gap is 27% off. Any that it didn't find in the gap (2) count as at its edge. That passed our mark. The tests of the method as it's run here weren't blind: the calculation, and our rules for which values count, were refined after results on those cases had been seen, though nothing was fitted to them. Formation energies were checked only for 8 interstitial 3d metals in Si, and were 0.43 eV (16%) from measured ones on average, and mostly too low.", "formation_energies": "They are VASP's, all lowered by 0.01 eV, which is our DFT code's difference from it on single points at a charge of 0, each with its own elements. That is because VASP's PAW files here are lighter."}, "values": {"host_band_gap_in_HSE06_eV": 7.25, "stable_charges": [2, 0, -2], "transition_levels": [{"charges": "+2/0", "above_valence_band_eV": 1.61, "below_conduction_band_eV": 5.63}, {"charges": "0/-2", "above_valence_band_eV": 5.87, "below_conduction_band_eV": 1.38}], "formation_energy_with_fermi_level_at_valence_band_top_eV": {"+2": 4.66, "+1": 6.56, "0": 7.88, "-1": 14.12, "-2": 19.61}, "formation_energy_with_fermi_level_in_mid_gap_eV": 7.88, "growth_for_these_energies": {"favours_the_defect": "most", "chemical_potentials_from_elements_at_0_K_eV": {"Ar": 0.0}, "in_equilibrium_with": ["elemental Ar"]}, "capture_of_a_carrier": {"charge_before": 2, "captures": "electron", "zero_phonon_line_eV": 5.34, "relaxation_energy_eV": 3.94, "mean_phonon_energy_meV": null, "huang_rhys_factor": null, "classical_barrier_to_nonradiative_capture_eV": null, "emission_peak_if_radiative_eV": 1.4, "emission_width_at_300_K_eV": 1.36}, "further_charges_may_be_stable": true}, "bader_charges": {"method": "Bader's partition of r²SCAN's density in our DFT code, on VASP's structures and spins, in units of e. They are usually much smaller than formal charges.", "by_the_cell's_charge": {"+2": {"guest": 0.0, "nearest_neighbours": [{"element": "Hf", "count": 2, "mean_charge": 2.79, "in_the_perfect_crystal": 2.81}, {"element": "Si", "count": 2, "mean_charge": 3.31, "in_the_perfect_crystal": 3.32}, {"element": "O", "count": 10, "mean_charge": -1.46, "in_the_perfect_crystal": -1.53}]}, "0": {"guest": -0.05, "nearest_neighbours": [{"element": "Hf", "count": 2, "mean_charge": 2.77, "in_the_perfect_crystal": 2.81}, {"element": "Si", "count": 2, "mean_charge": 3.31, "in_the_perfect_crystal": 3.32}, {"element": "O", "count": 6, "mean_charge": -1.53, "in_the_perfect_crystal": -1.53}]}, "−2": {"guest": -0.05, "nearest_neighbours": [{"element": "Hf", "count": 1, "mean_charge": 2.74, "in_the_perfect_crystal": 2.81}, {"element": "Si", "count": 2, "mean_charge": 2.59, "in_the_perfect_crystal": 3.32}, {"element": "O", "count": 5, "mean_charge": -1.47, "in_the_perfect_crystal": -1.53}]}}}, "second_code": {"method": "Our DFT code repeated the stable states in r²SCAN as single points on VASP's structures and spins, with its own PAW files and its own energies of the elements. It then searched each for a lower electronic state, with the spin free and the atoms held. The structures, the band edges, any change in a larger supercell and any hydrogen-like estimate are taken from the first calculation, so those aren't checked.", "levels_above_valence_band": {"(+2/0)": {"VASP_eV": 1.61, "dft_eV": 1.64, "difference_as_percent_of_the_gap": 0.4}, "(0/−2)": {"VASP_eV": 5.87, "dft_eV": 5.91, "difference_as_percent_of_the_gap": 0.6}}, "formation_energy_from_the_elements_in_mid_gap": {"VASP_eV": 7.89, "dft_eV": 7.88, "difference_as_percent": -0.1}, "search_by_charge": {"+2": "It found no state more than 0.05 eV lower.", "0": "It found no state more than 0.05 eV lower.", "−2": "It found no state more than 0.05 eV lower."}}, "g0w0": {"method": "Our DFT code ran G₀W₀ from r²SCAN, without spin–orbit coupling, on the host's own cell, with a k-mesh of 3×3×3, and on the defect's closed shells, with the supercell's 96 sites and one k-point. A closed shell's quasiparticle gives the level with the atoms held, and our own code corrects that for the cell's size, taking its charge as a point. VASP's energy of the relaxation that follows is added where an electron leaves, and subtracted where one arrives. A level that takes several electrons at once is the mean of its steps. These levels weren't converged in the cell's size or checked against measurements, and a d or f level can depend strongly on the functional from which G₀W₀ starts.", "host's_gap_eV": 8.12, "levels": {"(+2/0)": {"r²SCAN's_level_as_percent_of_HSE06's_gap": 22, "G₀W₀'s_level_above_its_valence_band_eV": 1.92, "as_percent_of_its_gap": 24, "steps": [{"from_charge": 2, "to_charge": 1, "G₀W₀'s_level_with_the_atoms_held_eV": 6.62, "r²SCAN's_relaxation_energy_eV": 3.94, "change_in_a_larger_supercell_eV": -0.12}, {"from_charge": 0, "to_charge": 1, "G₀W₀'s_level_with_the_atoms_held_eV": 0.48, "r²SCAN's_relaxation_energy_eV": 0.87, "change_in_a_larger_supercell_eV": -0.07}]}, "(0/−2)": {"r²SCAN's_level_as_percent_of_HSE06's_gap": 81, "G₀W₀'s_level_above_its_valence_band_eV": 6.49, "as_percent_of_its_gap": 80, "steps": [{"from_charge": 0, "to_charge": -1, "G₀W₀'s_level_with_the_atoms_held_eV": 7.94, "r²SCAN's_relaxation_energy_eV": 0.83, "change_in_a_larger_supercell_eV": 0.03}, {"from_charge": -2, "to_charge": -1, "G₀W₀'s_level_with_the_atoms_held_eV": 3.66, "r²SCAN's_relaxation_energy_eV": 2.15, "change_in_a_larger_supercell_eV": 0.04}]}}}}, "HSE06": {"method": {"name": "HSE06 supercell at one k-point, with the atoms relaxed from where r²SCAN left them after a search in PBEsol, and corrected for its size, with r²SCAN's changes of energy in a larger supercell of 252 atoms", "program": "Our DFT code, after the semilocal runs in VASP 6.6.1, with our own scripts for the search, the relaxations and the size correction", "known_error": "As it's run here, against 9 measured levels of interstitials (all in Si or Ge), this method was 0.13 eV off on average, or 12% of the gap (28% at worst), where guessing mid-gap is 26% off. Any that it didn't find in the gap (2) count as at its edge. That missed our pass mark, since it lacked over a fifth of the levels. It gave no value for 1 more. The tests of the method as it's run here weren't blind: the calculation, and our rules for which values count, were refined after results on those cases had been seen, though nothing was fitted to them."}, "values": {"host_band_gap_eV": 7.25, "stable_charges": [2, 0, -2], "transition_levels": [{"charges": "+2/0", "above_valence_band_eV": 1.7, "below_conduction_band_eV": 5.55}, {"charges": "0/-2", "above_valence_band_eV": 5.95, "below_conduction_band_eV": 1.29}], "further_charges_may_be_stable": true}}, "DD-RSH-CAM": {"method": {"name": "DD-RSH-CAM supercell at one k-point, with the atoms relaxed from where r²SCAN left them after a search in PBEsol, and corrected for its size, with r²SCAN's changes of energy in a larger supercell of 252 atoms", "program": "Our DFT code, after the semilocal runs in VASP 6.6.1, with our own scripts for the search, the relaxations and the size correction", "known_error": "As it's run here, against 9 measured levels of interstitials (all in Si or Ge), this method was 0.23 eV off on average, or 20% of the gap (54% at worst), and mostly too high, where guessing mid-gap is 26% off. Any that it didn't find in the gap (2) count as at its edge. That missed our pass mark, since it lacked over a fifth of the levels. It gave no value for 1 more. The tests of the method as it's run here weren't blind: the calculation, and our rules for which values count, were refined after results on those cases had been seen, though nothing was fitted to them."}, "values": {"host_band_gap_eV": 8.89, "stable_charges": [2, 0, -2], "transition_levels": [{"charges": "+2/0", "above_valence_band_eV": 2.8, "below_conduction_band_eV": 6.09}, {"charges": "0/-2", "above_valence_band_eV": 7.14, "below_conduction_band_eV": 1.75}], "further_charges_may_be_stable": true}}}, "agreement": "The functionals r²SCAN, HSE06 and DD-RSH-CAM agree that this defect can turn positive (a donor level) or negative (an acceptor level), and that it is stable at a charge of +2, 0 and −2. A level counts here however deep it is, and needn't dope the crystal. Further charges may be stable in each. Of the levels that can be compared, (+2/0) differs most: r²SCAN, HSE06 and DD-RSH-CAM put it 22%, 23% and 31% of the way up their gaps, and differ by 9% of the gap. These results aren't independent: the hybrids start from r²SCAN's structures and spins, or from each other's, and try no other charge, and r²SCAN takes HSE06's band edges.", "formation_energy_from_the_elements_in_mid_gap": {"about": "The guest comes from its element at 0 K, and any atom that it replaces returns to its own, so no compound limits their chemical potentials. The Fermi level is in the middle of HSE06's gap, and each method has its own lowest charge there. The elements have r²SCAN's structures and magnetic orders in each method, but for weak moments and moves worth under 0.05 eV, and any change that r²SCAN found in a larger supercell is added in each. Unless it's noted otherwise, the r²SCAN and rev-vdW-DF2 values are VASP's, shifted by our DFT code's difference from it on single points in r²SCAN. The HSE06 value comes from the same code and supercells as its levels, with no dispersion forces. The rev-vdW-DF2 value comes from single points in VASP on r²SCAN's structures and spins, at each charge within 0.5 eV of the lowest in r²SCAN. HSE06's and rev-vdW-DF2's formation energies haven't been checked against measurements.", "r²SCAN": {"program": "VASP, shifted towards our DFT code", "charge": 0, "energy_eV": 7.88}, "HSE06": {"program": "our DFT code", "charge": 0, "energy_eV": 8.08, "by_charge_with_fermi_level_at_valence_band_top_eV": {"+2": 4.68, "0": 8.08, "−2": 19.98}}, "rev-vdW-DF2": {"program": "VASP, shifted towards our DFT code", "charge": 0, "energy_eV": 7.42}, "agreement": {"on_the_sign": "they agree", "spread_eV": 0.66, "spread_as_percent_of_the_mean_size": 8}}, "explaining_quantities": {"about": "These are for the first supercell, and the charges that came out stable, except those whose energy is only an estimate. Each functional relaxes from the last one's structure, and stops once it's predicted to gain under 8 meV more (16 in r²SCAN, after its first step), so distances may be a few hundredths of an Å off its own minimum, or still the last one's. One k-point can split bonds that should be equal, by as much as 6% for a soft centre in a narrow gap, and so a splitting of that size doesn't show a real distortion. A guest's move off its site may be false too. Orbitals are Kohn–Sham ones at the supercell's one k-point, which misses the band edges, and count from that functional's own valence-band top with no correction for the cell's charge, so they aren't transition levels. The nearest atoms needn't all be bonded.", "host_band_edges_on_r²SCAN's_structure_with_the_mean_potentials_aligned": {"r²SCAN": {"valence_band_top_eV": 0.0, "conduction_band_bottom_eV": 5.95}, "HSE06": {"valence_band_top_eV": -0.82, "conduction_band_bottom_eV": 6.43}}, "host_static_permittivity_in_r²SCAN_principal_values": [11.6, 11.6, 11.6], "r²SCAN": {"moments_and_shares": "within VASP's atomic spheres", "by_charge": {"+2": {"nearest_atoms_Å": {"Hf": [2.49, 2.86], "O": [2.59, 2.62, 2.62, 2.73, 2.78, 2.8, 2.83, 2.83, 2.86], "Si": [2.66]}, "largest_move_of_a_host_atom_Å": 2.13, "the_cell's_moment_μB": 0, "highest_filled_orbital": {"eV": -0.05, "percent_on_the_guest": 0}, "lowest_empty_orbital": {"eV": 4.56, "percent_on_the_guest": 0}}, "0": {"nearest_atoms_Å": {"O": [2.3, 2.31, 2.38, 2.4, 2.54, 2.58], "Hf": [2.54, 2.54], "Si": [2.64, 2.68]}, "largest_move_of_a_host_atom_Å": 0.57, "the_cell's_moment_μB": 0, "highest_filled_orbital": {"eV": 0.43, "percent_on_the_guest": 15}, "lowest_empty_orbital": {"eV": 5.78, "percent_on_the_guest": 2}}, "-2": {"nearest_atoms_Å": {"O": [2.36, 2.36, 2.44, 2.53, 2.8, 2.9, 2.91, 2.91, 2.94], "Hf": [2.64], "Si": [2.74, 2.8]}, "largest_move_of_a_host_atom_Å": 1.18, "the_cell's_moment_μB": 0, "highest_filled_orbital": {"eV": 2.84, "percent_on_the_guest": 0}, "lowest_empty_orbital": {"eV": 5.78, "percent_on_the_guest": 0}}}}, "HSE06": {"moments_and_shares": "Hirshfeld's and Voronoi's, in our DFT code", "by_charge": {"+2": {"nearest_atoms_Å": {"Hf": [2.49, 2.85], "O": [2.58, 2.6, 2.61, 2.74, 2.78, 2.81, 2.83, 2.83, 2.85], "Si": [2.66]}, "largest_move_of_a_host_atom_Å": 2.15, "the_cell's_moment_μB": 0, "highest_filled_orbital": {"eV": -0.05, "percent_on_the_guest": 0}, "lowest_empty_orbital": {"eV": 6.86, "percent_on_the_guest": 2}}, "0": {"nearest_atoms_Å": {"O": [2.29, 2.3, 2.39, 2.41, 2.52, 2.57], "Hf": [2.54, 2.55], "Si": [2.63, 2.66]}, "largest_move_of_a_host_atom_Å": 0.56, "the_cell's_moment_μB": 0, "highest_filled_orbital": {"eV": 0.47, "percent_on_the_guest": 13}, "lowest_empty_orbital": {"eV": 7.04, "percent_on_the_guest": 6}}, "-2": {"nearest_atoms_Å": {"O": [2.34, 2.35, 2.44, 2.53, 2.82, 2.9, 2.9, 2.91], "Hf": [2.66], "Si": [2.73, 2.8]}, "largest_move_of_a_host_atom_Å": 1.19, "the_cell's_moment_μB": 0, "highest_filled_orbital": {"eV": 3.17, "percent_on_the_guest": 0}, "lowest_empty_orbital": {"eV": 7.04, "percent_on_the_guest": 4}}}}, "DD-RSH-CAM": {"moments_and_shares": "Hirshfeld's and Voronoi's, in our DFT code", "by_charge": {"+2": {"nearest_atoms_Å": {"Hf": [2.51, 2.84], "O": [2.59, 2.59, 2.62, 2.74, 2.79, 2.81, 2.83, 2.83, 2.87], "Si": [2.65]}, "largest_move_of_a_host_atom_Å": 2.18, "the_cell's_moment_μB": 0, "highest_filled_orbital": {"eV": -0.04, "percent_on_the_guest": 0}, "lowest_empty_orbital": {"eV": 8.61, "percent_on_the_guest": 3}}, "0": {"nearest_atoms_Å": {"O": [2.28, 2.29, 2.38, 2.4, 2.53, 2.58], "Hf": [2.54, 2.55], "Si": [2.64, 2.67]}, "largest_move_of_a_host_atom_Å": 0.55, "the_cell's_moment_μB": 0, "highest_filled_orbital": {"eV": 0.5, "percent_on_the_guest": 14}, "lowest_empty_orbital": {"eV": 8.69, "percent_on_the_guest": 6}}, "-2": {"nearest_atoms_Å": {"O": [2.34, 2.34, 2.43, 2.51, 2.83, 2.9, 2.91, 2.92], "Hf": [2.68], "Si": [2.72, 2.8]}, "largest_move_of_a_host_atom_Å": 1.18, "the_cell's_moment_μB": 0, "highest_filled_orbital": {"eV": 3.66, "percent_on_the_guest": 0}, "lowest_empty_orbital": {"eV": 8.69, "percent_on_the_guest": 3}}}}}, "structure": {"host": {"relaxed_in": "r²SCAN", "relaxed_by": "our DFT code", "origin_choice": 2, "cell": {"a": 6.581, "c": 5.971}, "sites": [["Hf", "4a", 0, 0.75, 0.125], ["Si", "4b", 0, 0.25, 0.375], ["O", "16h", 0, 0.0654, 0.1948]], "starting_structure": "a measured one from the Crystallography Open Database"}, "defect_in_r²SCAN": {"supercell_vectors_Å": [[6.581, -6.581, 5.971], [6.581, 6.581, 5.971], [-6.581, -6.581, 5.971]], "the_16_nearest_atoms_from_the_guest_by_charge_Å": {"+2": [["Hf", -2.3, -0.45, -0.86], ["O", -2.23, 0.78, 1.07], ["O", 2.51, -0.46, -0.57], ["O", 1.81, 0.63, 1.79], ["Si", 2.36, -0.72, 1.01], ["O", 0.64, -2.26, -1.38], ["O", 0.11, 2.76, 0.26], ["O", -0.79, -0.39, -2.66], ["O", -2.06, -1.63, 1.04], ["O", 1.28, 1.61, -1.94], ["Hf", 1.36, -0.43, -2.47], ["O", 1.42, -1.76, 1.76], ["O", -2.03, 1.62, -1.26], ["Si", -2.05, -0.42, 2.14], ["Si", 1.31, 2.83, -0.84], ["O", -0.75, -0.39, 3.13]], "0": [["O", 2.16, 0.66, 0.4], ["O", -2.2, 0.63, -0.29], ["O", 0.41, -2.03, -1.18], ["O", -0.46, -1.98, 1.27], ["Hf", -1.73, -1.72, -0.7], ["O", 0.49, 1.78, -1.75], ["Hf", 1.69, -1.72, 0.81], ["O", -0.52, 1.74, 1.84], ["Si", 1.79, 1.81, -0.7], ["Si", -1.82, 1.79, 0.8], ["O", -1.59, -0.39, -2.53], ["O", 1.56, -0.39, 2.63], ["Si", 1.62, -1.7, -2.2], ["Hf", -1.71, 1.72, -2.18], ["Hf", 1.67, 1.72, 2.27], ["Si", -1.67, -1.69, 2.3]], "-2": [["O", 1.81, -0.03, -1.52], ["O", -0.25, 1.83, 1.47], ["O", -0.25, -2.34, 0.65], ["O", -2.51, 0.19, -0.24], ["Hf", 1.11, -1.88, -1.48], ["Si", 1.06, 2.45, 0.62], ["Si", 1.0, -2.05, 1.64], ["O", -1.05, -1.94, -1.73], ["O", 2.17, 1.42, 1.3], ["O", 0.97, 2.55, -1.01], ["O", -1.06, 1.3, -2.37], ["O", 0.93, -0.77, 2.68], ["O", 2.21, -1.93, 0.55], ["Hf", -2.28, -1.95, 0.14], ["Si", -2.32, 1.37, -1.34], ["O", -2.22, -0.67, 2.03]]}}}, "notes": {"on all the methods": ["Where this defect is positive or negative, the Ar atom itself probably stays neutral, and the carriers lie mostly on the host's atoms, so those levels aren't Ar's own. It wasn't tested whether the same distortion would hold them without the Ar, and no barrier to it was calculated.", "Charges from +2 to −2 were calculated, in a supercell of 96 atoms whose images lie 11.1 Å apart. There, at one mean-value k-point, away from Γ, VASP relaxed 149 defect structures with PBEsol, and then, with r²SCAN, the best at each charge that the defect held. A relaxation stops, often at its first step in the second functional, once it is predicted to gain under 4 meV more in the first or 8 meV in the second (16 after its first step), and that gain is counted. One that runs out of steps may have up to 50 meV left. The size correction (after Kumagai and Oba) uses a static permittivity of 11.6. Of the structures in PBEsol, 112 began from random places, at charges of +2, +1, 0, −1 and −2, and one of these came to no usable end. An earlier best structure at each such charge was also relaxed further in PBEsol, towards a tolerance of 0.2 meV. Where PBEsol left other forms near the best there, the lowest few were relaxed in r²SCAN too. Last, six in PBEsol began from the best structure of a nearby charge. That stage, with its finds carried to nearby charges, lowered the first supercell's own state by 1.51 eV at +2, 0.08 eV at +1 and 1.46 eV at −2. Since the first supercell's size can decide between close structures, one more of them, at a charge of 0, was relaxed in r²SCAN in a larger one too. No clearly lower state came of that.", "The search didn't go past a charge of +2, at which two O are bonded to each other. Such a state can often take a further hole, so a higher charge may be stable.", "Only its likeliest places and some random ones were calculated, so a lower one may have been missed.", "A guest that takes a host atom's site, and leaves that atom between the others, can count as this defect too, but the search often misses such forms. The values aren't compared with those of the two as separate defects, which may cost less.", "At a charge of +2 it has in effect taken one O's site in the first supercell, so the atom without a site is the host's.", "Only the nearest neighbours are listed, so longer bonds may be left out.", "Every value leaves out spin–orbit coupling, which in r²SCAN hardly changes the host's gap.", "The host was relaxed with its symmetry kept. On a coarser k-mesh that both codes took, VASP's gap with the supercell's PAW files differs from our DFT code's in HSE06 by −0.108 eV (−1.5%), and in DD-RSH-CAM by −0.195 eV (−2.2%). The conduction-band bottom is set by our DFT code's gap, so depths below it from VASP's cells would change by as much against VASP's own.", "DD-RSH-CAM's share of exact exchange comes from the electronic permittivity in r²SCAN, and wasn't made self-consistent. Fitted to the screening in the random-phase approximation on r²SCAN's bands, its inverse range is 1.49 Å⁻¹.", "The search can still miss a lower structure. In 91 settled defects of a random sample, twelve further random starting structures at each charge that they held lowered the least energy at some Fermi level by over 0.1 eV in 11, in r²SCAN's first supercell. The median of those falls was 0.4 eV (17% of the gap), and the largest 1.9 eV. Counting unstable charges too, 27 of 424 states fell by over 0.1 eV. This record's search had one more round than was tested there, and how often that still misses a structure wasn't measured.", "At a charge of +1, the search's last stage replaced its earlier state, for a gain of under 0.5 eV. That earlier state could still be the lower in a larger supercell or a hybrid.", "To scale any error here, 0.1 eV is 1.4% of this crystal's gap in HSE06. The tests and other runs of ours that the methods' notes cite mostly used earlier builds of the programs."], "on r²SCAN": ["Aligned by the mean electrostatic potential, HSE06's valence-band top lies 0.82 eV below r²SCAN's, and its conduction-band bottom 0.48 eV above r²SCAN's, whose gap is 5.95 eV with the supercell's settings. Unless it is said below, a deep level stays put while those edges move, so its depth changes by that edge's shift.", "With r²SCAN, VASP also relaxed the states that are stable or nearly so in a larger supercell, of 252 atoms whose images lie 14.5 Å apart, and corrected them likewise. That changed their energies by +0.05 eV at +2, −0.07 eV at +1, −0.13 eV at 0, −0.11 eV at −1 and −0.07 eV at −2. The results include those changes, while the structures and the relaxation that follows a capture are the first cell's. Any other charge takes the change of the nearest one that was repeated. Counting from the valence-band top, the first cell alone gave (+2/0) at 1.71 eV; (0/−2) at 5.83 eV. A still larger cell might move the formation energy by up to as much again, either way.", "The level (+2/0) takes more than one electron at once (negative U), and there the charge +1 lies 0.29 eV higher. The level (0/−2) takes more than one electron at once (negative U), and there the charge −1 lies 0.38 eV higher.", "At a charge of 0, it has 6 O at 2.30 to 2.58 Å, 2 Hf at 2.54 Å and 2 Si at 2.64 to 2.68 Å. At a charge of +2, it has 2 Hf at 2.49 to 2.86 Å, 10 O at 2.59 to 2.88 Å and 2 Si at 2.66 to 2.99 Å, and one O atom has moved 2.1 Å away from it, and two O have formed a bond of 1.53 Å. At a charge of −2, it has 5 O at 2.36 to 2.80 Å, 1 Hf at 2.64 Å and 2 Si at 2.74 to 2.80 Å, and one Si atom has moved 1.2 Å away from it.", "At a charge of +2 the defect can capture an electron from the conduction-band bottom, which frees 5.34 eV. The atoms then rearrange, by 12.8 amu^½ Å in mass-weighted distance, and give 3.94 eV to phonons, so the emission peaks at 1.40 eV. Of that relaxation, 0.26 eV is the correction for the cell's size, mostly for the ions' polarisation beyond it. The motion and its forces are only those within the cell. An atom moves by 1.5 Å or more, even to the nearest copy of the final structure. Any error in HSE06's gap passes into these energies. This capture is at the level (+2/+1), 1.91 eV above the valence-band top and 5.34 eV below the conduction-band bottom. That isn't among the levels above, since the state at a charge of +1 misses being stable by 0.29 eV where it comes nearest. In that state, with one unpaired electron and 60% of the atoms' spin on one O, it has 5 O at 2.15 to 2.55 Å, 1 Si at 2.48 Å and 1 Hf at 2.56 Å, and one O atom has moved 0.9 Å away from it. One pair of parabolas doesn't describe so long a move, so the phonons' energy, the Huang–Rhys factor and the barrier can't be trusted. The electron is taken from its band's edge, though by this method it first traps itself in this crystal, by 0.55 eV, which would lower the zero-phonon line by as much. In our tests of an earlier version of this method in GaN, emission peaks were 0.15 to 0.9 eV too low, or 4 to 26% of its gap.", "HSE06 often makes so wide a gap too narrow, by a few tenths of an eV or, in the widest, by over 2 eV, so levels may lie further from one edge or both than is given, and one just inside the true gap may be missed. The edges' error also passes into the formation energies of charged states, and of those with a shallow or localised carrier.", "At a charge of +2, some of the holes are in a bond between the host's own O atoms. In r²SCAN the lowest such bond that we found in the perfect crystal, calculated likewise, has its own level (+2/0) 0.18 eV below the valence-band top. To move two of the defect's holes into one far away would cost 3.59 eV at +2.", "The chemical potentials rest on energies at 0 K in r²SCAN, by our DFT code, of the elements, the host and any competing phases, each relaxed within its symmetry and searched for lower magnetic states in small cells. Those phases were picked from lists of known and predicted crystals by earlier calculations and learned potentials' estimates, so one may have been missed. Unmeasured cells that seem to be only the host with a little of the guest weren't counted.", "Between the charges +2 and 0 this Ar's Bader charge changes by only 0.05 e, so the carriers that make that difference probably lie mostly on the host's atoms.", "Between the charges 0 and −2 this Ar's Bader charge changes by only 0.01 e, so the carriers that make that difference probably lie mostly on the host's atoms."], "on HSE06": ["Our DFT code then relaxed the perfect cell and five of the defect's structures in HSE06, on the same lattice. The perfect cell's atoms moved by up to 0.01 Å, which gained 0.07 eV, and the defect's structures were given the same moves beforehand. The valence-band top and the gap of 7.24 eV are HSE06's by our DFT code for the crystal's own cell, whose atoms were relaxed likewise, but on a k-mesh and with its symmetry kept. That hardly changed the gap.", "At each structure's end our DFT code searched for a lower electronic state, with the net spin free. The atoms were held in that search, so it can miss a state that is lower only once they have moved. For the states that count it found none more than 0.03 eV lower.", "With r²SCAN, VASP also relaxed the states that are stable or nearly so in a larger supercell, of 252 atoms whose images lie 14.5 Å apart, and corrected them likewise. That changed their energies by +0.05 eV at +2, −0.07 eV at +1, −0.13 eV at 0, −0.11 eV at −1 and −0.07 eV at −2. HSE06 wasn't run in that cell, and its energies at those charges are given the same changes. Any other charge takes the change of the nearest one that was repeated.", "As the Fermi level rises through the gap, the defect's charge goes from +2 to 0, then −2. (+2/0) lies 1.70 eV above the valence-band top and 5.55 eV below the conduction-band bottom. It takes more than one electron at once (negative U), and there the charge +1 lies 0.45 eV higher. (0/−2) lies 5.95 eV above the valence-band top and 1.29 eV below the conduction-band bottom. It takes more than one electron at once (negative U), and there the charge −1 lies 0.45 eV higher.", "Counting from the valence-band top, the study from r²SCAN's energies, in the same gap, has (+2/0) at 1.61 eV; (0/−2) at 5.87 eV.", "At a charge of 0, it has 6 O at 2.29 to 2.57 Å, 2 Hf at 2.54 Å and 2 Si at 2.63 to 2.66 Å. At a charge of +2, it has 2 Hf at 2.49 to 2.85 Å, 10 O at 2.58 to 2.89 Å and 2 Si at 2.66 to 2.99 Å, and one O atom has moved 2.2 Å away from it, and two O have formed a bond of 1.48 Å. At a charge of −2, it has 5 O at 2.34 to 2.82 Å, 1 Hf at 2.66 Å and 2 Si at 2.73 to 2.80 Å, and one Si atom has moved 1.2 Å away from it.", "The defect's own relaxation in HSE06 gained 0.05 eV at +2, 0.04 eV at +1, 0.02 eV at 0, 0.02 eV at −1 and 0.02 eV at −2.", "The following capture's numbers are only for information, and aren't settled, since one of its two states isn't counted as stable. At a charge of +2 the defect can capture an electron from the conduction-band bottom, which frees 5.10 eV. The atoms then rearrange, by 12.7 amu^½ Å in mass-weighted distance, and give 4.43 eV to phonons, so the emission peaks at 0.67 eV. Of that relaxation, 0.26 eV is the correction for the cell's size, mostly for the ions' polarisation beyond it. The motion and its forces are only those within the cell. An atom moves by 1.5 Å or more, even to the nearest copy of the final structure. By the forces that set off that motion, the phonons' mean energy is 35 meV, and so the Huang–Rhys factor is 126. That makes the band 0.93 eV wide at half its height in the cold, and 1.21 eV at 300 K. The two states' parabolas cross 0.03 eV up, which is the classical barrier to capture without light. Any error in HSE06's gap passes into these energies. This capture is at the level (+2/+1), 2.15 eV above the valence-band top and 5.10 eV below the conduction-band bottom. That isn't among the levels above, since the state at a charge of +1 misses being stable by 0.45 eV where it comes nearest. In that state, with one unpaired electron and 69% of the atoms' spin on one O, it has 5 O at 2.14 to 2.56 Å, 1 Si at 2.48 Å and 1 Hf at 2.55 Å, and one O atom has moved 0.9 Å away from it.", "HSE06 often makes so wide a gap too narrow, by a few tenths of an eV or, in the widest, by over 2 eV, so levels may lie further from one edge or both than is given, and one just inside the true gap may be missed.", "At a charge of +2, some of the holes are in a bond between the host's own O atoms. In HSE06 the lowest such bond that we found in the perfect crystal, calculated likewise, has its own level (+2/0) 0.07 eV below the valence-band top. To move two of the defect's holes into one far away would cost 3.54 eV at +2."], "on DD-RSH-CAM": ["Our DFT code then relaxed the perfect cell and five of the defect's structures in DD-RSH-CAM, on the same lattice. The perfect cell's atoms moved by up to 0.01 Å, which gained 0.30 eV, and the defect's structures were given the same moves beforehand. The valence-band top and the gap of 8.89 eV are DD-RSH-CAM's by our DFT code for the crystal's own cell, whose atoms were relaxed likewise, but on a k-mesh and with its symmetry kept. That narrowed the gap by 0.03 eV. DD-RSH-CAM's share of exact exchange falls from 100% at short range to 27% at long range, which is the inverse of the crystal's electronic permittivity, and is half way between at 0.3 Å. Where a band edge is made of d levels whose shell isn't full, DD-RSH-CAM's gap can be far too wide: by 1 to 3 eV in the monoxides from MnO to NiO (Liu et al., 2020, J. Phys.: Condens. Matter 32, 015502). In our tests it is 0.7 eV too wide in TiO₂, whose shell is empty, and in LiCoO₂, whose cobalt has no moment, it is 6.5 eV where HSE06 gives 4.2.", "At each structure's end our DFT code searched for a lower electronic state, with the net spin free. The atoms were held in that search, so it can miss a state that is lower only once they have moved. For the states that count it found none more than 0.03 eV lower.", "With r²SCAN, VASP also relaxed the states that are stable or nearly so in a larger supercell, of 252 atoms whose images lie 14.5 Å apart, and corrected them likewise. That changed their energies by +0.05 eV at +2, −0.07 eV at +1, −0.13 eV at 0, −0.11 eV at −1 and −0.07 eV at −2. DD-RSH-CAM wasn't run in that cell, and its energies at those charges are given the same changes. Any other charge takes the change of the nearest one that was repeated.", "As the Fermi level rises through the gap, the defect's charge goes from +2 to 0, then −2. (+2/0) lies 2.80 eV above the valence-band top and 6.09 eV below the conduction-band bottom. It takes more than one electron at once (negative U), and there the charge +1 lies 0.29 eV higher. (0/−2) lies 7.14 eV above the valence-band top and 1.75 eV below the conduction-band bottom. It takes more than one electron at once (negative U), and there the charge −1 lies 0.48 eV higher.", "Counting from the valence-band top, the study from r²SCAN's energies, in HSE06's gap of 7.2 eV, has (+2/0) at 1.61 eV; (0/−2) at 5.87 eV. That puts (+2/0) 5.63 eV and (0/−2) 1.38 eV below HSE06's conduction-band bottom.", "At a charge of 0, it has 6 O at 2.28 to 2.58 Å, 2 Hf at 2.55 Å and 2 Si at 2.64 to 2.67 Å. At a charge of +2, it has 2 Hf at 2.51 to 2.84 Å, 10 O at 2.59 to 2.91 Å and 2 Si at 2.65 to 3.01 Å, and one O atom has moved 2.2 Å away from it, and two O have formed a bond of 1.45 Å. At a charge of −2, it has 5 O at 2.34 to 2.83 Å, 1 Hf at 2.68 Å and 2 Si at 2.72 to 2.80 Å, and one Si atom has moved 1.2 Å away from it.", "The defect's own relaxation in DD-RSH-CAM gained 0.11 eV at +2, 0.08 eV at +1, 0.02 eV at 0, 0.04 eV at −1 and 0.05 eV at −2.", "The following capture's numbers are only for information, and aren't settled, since one of its two states isn't counted as stable. At a charge of +2 the defect can capture an electron from the conduction-band bottom, which frees 5.80 eV. Its luminescence isn't settled, since a carrier has a wide orbital, which in so small a cell gains too much by exchange with itself, so these numbers are only for information. The atoms then rearrange, by 12.7 amu^½ Å in mass-weighted distance, and give 4.78 eV to phonons, so the emission peaks at 1.02 eV. Of that relaxation, 0.22 eV is the correction for the cell's size, mostly for the ions' polarisation beyond it. The motion and its forces are only those within the cell. An atom moves by 1.5 Å or more, even to the nearest copy of the final structure. By the forces that set off that motion, the phonons' mean energy is 17 meV, and so the Huang–Rhys factor is 279. That makes the band 0.67 eV wide at half its height in the cold, and 1.19 eV at 300 K. The two states' parabolas cross 0.05 eV up, which is the classical barrier to capture without light. Any error in DD-RSH-CAM's gap passes into these energies. This capture is at the level (+2/+1), 3.09 eV above the valence-band top and 5.80 eV below the conduction-band bottom. That isn't among the levels above, since the state at a charge of +1 misses being stable by 0.29 eV where it comes nearest. In that state, with one unpaired electron and 76% of the atoms' spin on one O, it has 6 O at 2.14 to 2.59 Å, 1 Si at 2.51 Å and 1 Hf at 2.54 Å, and one O atom has moved 0.9 Å away from it.", "At a charge of +2, some of the holes are in a bond between the host's own O atoms. In DD-RSH-CAM the lowest such bond that we found in the perfect crystal, calculated likewise, has its own level (+2/0) 0.98 eV above the valence-band top. To move two of the defect's holes into one far away would cost 3.65 eV at +2."]}, "run_times": ["HSE06 single point, with a search for lower states, in our DFT code, 2 runs (96 to 97 atoms): 658 to 1,928 s each on 8 vCPUs (AMD EPYC, Intel Xeon).", "HSE06 relaxation, with a search for lower states, in our DFT code, 7 runs (96 to 97 atoms): 410 to 4,434 s each on 8 vCPUs (AMD EPYC, Intel Xeon).", "HSE06 band edges of the host in our DFT code (12 atoms): 18 s on 16 vCPUs (AMD EPYC).", "HSE06 relaxation of the host's own cell in our DFT code (12 atoms): 39 s on 8 vCPUs (AMD EPYC).", "HSE06 band edges of the host in our DFT code (12 atoms): 88 s on 8 vCPUs (Intel Xeon).", "DD-RSH-CAM single point, with a search for lower states, in our DFT code, 2 runs (96 to 97 atoms): 839 to 2,836 s each on 8 vCPUs (AMD EPYC, Intel Xeon).", "DD-RSH-CAM relaxation, with a search for lower states, in our DFT code, 7 runs (96 to 97 atoms): 620 to 6,973 s each on 8 vCPUs (AMD EPYC, Intel Xeon).", "DD-RSH-CAM band edges of the host in our DFT code (12 atoms): 33 s on 16 vCPUs (AMD EPYC).", "DD-RSH-CAM relaxation of the host's own cell in our DFT code (12 atoms): 637 s on 8 vCPUs (Intel Xeon).", "DD-RSH-CAM band edges of the host in our DFT code (12 atoms): 148 s on 8 vCPUs (Intel Xeon).", "HSE06 single point of a reference in our DFT code (1 atoms): 6 s on 8 vCPUs (AMD EPYC).", "r²SCAN single point, with a search for lower states, in our DFT code, 4 runs (96 to 97 atoms): 58 to 479 s each on 8 vCPUs (AMD EPYC, Intel Xeon).", "r²SCAN single point of a reference in our DFT code (1 atoms): 6 s on 8 vCPUs (Intel Xeon).", "G₀W₀ of the host in our DFT code (12 atoms): 10 s on 16 vCPUs (AMD EPYC).", "G₀W₀ of a doped supercell in our DFT code, 3 runs (97 atoms): 81 to 86 s each on 16 vCPUs (AMD EPYC)."]}